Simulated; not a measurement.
{"series": "Reduction of Mo(IV) with only water's ligands, at a net charge of q, to Mo(III), with a proton for each electron", "what_changes": "the net charge q, by protons", "about": "These values are gathered from the members' own records, and the series may have further members that aren't given here. A pair of members is compared in the methods that have both. The methods disagree on it if two put it in opposite orders, each by more than any stated margin, and it's otherwise too close to tell if one is within that margin. Signs are counted likewise. A percentage is null where the mean size is within the margin. Agreement between methods doesn't show that they're right.", "quantities": [{"quantity": "standard potential against the hydrogen electrode, in V, with 12 outer waters", "methods_and_checks": ["Single points in def2-TZVPD and SMD water, with any CCSD(T) in a local approximation (DLPNO) and near its basis limit, on B3LYP-D4's structures and vibrations of the lowest forms that a learned potential proposed, at 25 °C. Any CCSD(T) has ωB97M-V's outer waters. All methods share their arrangements, which scatter by about 6 kJ/mol a solute, so small differences between members may be chance. Against 76 potentials that were measured, or follow from measured constants, ωB97M-V's values with 12 outer waters were 0.20 V off on average (34% of their mean size), with a mean error of +0.12. The other methods' average misses were: PBE0-D3(BJ) 0.19, r²SCAN-D4 0.31, CCSD(T) 0.08 (on 12). Between like-charged cases that differ only in the ion or the ligand, the 104 changes were off by 35% of their measured mean size, and 96% of the 83 of 0.2 V or more had the right sign. Within one oxidation state, the 46 changes were off by 14% of their measured mean size, and 100% of the 35 of 0.2 V or more had the right sign. The check of ωB97M-V, whose marks were 0.3 V, 50% and 85%, was passed."], "members": [{"member": "q = +2", "note": "[MoO(H₂O)₅]²⁺ + H⁺ + e⁻ ⇌ [Mo(OH)(H₂O)₅]²⁺. Its record lists a doubt.", "ωB97M-V": 0.22, "PBE0-D3(BJ)": 0.43, "r²SCAN-D4": 0.29}, {"member": "q = +1", "note": "[Mo(OH)₃(H₂O)₃]⁺ + H⁺ + e⁻ ⇌ [Mo(OH)₂(H₂O)₄]⁺.", "ωB97M-V": 0.1, "PBE0-D3(BJ)": 0.06, "r²SCAN-D4": -0.22}, {"member": "q = 0", "note": "[Mo(OH)₄(H₂O)₂] + H⁺ + e⁻ ⇌ [Mo(OH)₃(H₂O)₃].", "ωB97M-V": -0.07, "PBE0-D3(BJ)": -0.11, "r²SCAN-D4": -0.42}], "agreement": {"margin": 0.05, "all methods": {"on_each_member's_sign": {"agree": 2, "disagree": 1}, "on_each_pair's_order": {"agree": 3, "disagree": 0}}, "PBE0-D3(BJ) against ωB97M-V": {"on_each_member's_sign": {"agree": 3, "disagree": 0}, "on_each_pair's_order": {"agree": 3, "disagree": 0}, "mean_difference": 0.0433, "mean_absolute_difference_as_percent_of_the_mean_size": 74.4, "mean_absolute_difference_in_changes_between_members_as_percent_of_their_mean_size": 86.2}, "r²SCAN-D4 against ωB97M-V": {"on_each_member's_sign": {"agree": 2, "disagree": 1}, "on_each_pair's_order": {"agree": 3, "disagree": 0}, "mean_difference": -0.2, "mean_absolute_difference_as_percent_of_the_mean_size": 189.7, "mean_absolute_difference_in_changes_between_members_as_percent_of_their_mean_size": 144.8}}}, {"quantity": "standard potential against the hydrogen electrode, in V, with no outer waters", "methods_and_checks": ["Single points in def2-TZVPD and SMD water, with any CCSD(T) in a local approximation (DLPNO) and near its basis limit, on B3LYP-D4's structures and vibrations of the lowest forms that a learned potential proposed, at 25 °C. Each species' form was chosen by ωB97M-V, allowing for outer waters, and so needn't be its lowest without them, or in another method. Against 76 potentials that were measured, or follow from measured constants, ωB97M-V's values with no outer waters were 0.47 V off on average (83% of their mean size), with a mean error of +0.43. The other methods' average misses were: PBE0-D3(BJ) 0.36, r²SCAN-D4 0.27, LC-ωPBE-D3(BJ) 0.44, CCSD(T) 0.29 (on 12). Between like-charged cases that differ only in the ion or the ligand, the 104 changes were off by 29% of their measured mean size, and 99% of the 83 of 0.2 V or more had the right sign. Within one oxidation state, the 46 changes were off by 18% of their measured mean size, and 100% of the 35 of 0.2 V or more had the right sign. The check of ωB97M-V, whose marks were 0.3 V, 50% and 85%, was missed."], "members": [{"member": "q = +2", "note": "[MoO(H₂O)₅]²⁺ + H⁺ + e⁻ ⇌ [Mo(OH)(H₂O)₅]²⁺. Its record lists a doubt.", "ωB97M-V": -0.01, "PBE0-D3(BJ)": 0.11, "r²SCAN-D4": -0.02, "LC-ωPBE-D3(BJ)": 0.25}, {"member": "q = +1", "note": "[Mo(OH)₃(H₂O)₃]⁺ + H⁺ + e⁻ ⇌ [Mo(OH)₂(H₂O)₄]⁺.", "ωB97M-V": -0.06, "PBE0-D3(BJ)": -0.16, "r²SCAN-D4": -0.45, "LC-ωPBE-D3(BJ)": -0.01}, {"member": "q = 0", "note": "[Mo(OH)₄(H₂O)₂] + H⁺ + e⁻ ⇌ [Mo(OH)₃(H₂O)₃].", "ωB97M-V": -0.39, "PBE0-D3(BJ)": -0.5, "r²SCAN-D4": -0.78, "LC-ωPBE-D3(BJ)": -0.35}], "agreement": {"margin": 0.05, "all methods": {"on_each_member's_sign": {"agree": 1, "disagree": 0, "too_close_to_tell": 2}, "on_each_pair's_order": {"agree": 2, "disagree": 0, "too_close_to_tell": 1}}, "PBE0-D3(BJ) against ωB97M-V": {"on_each_member's_sign": {"agree": 2, "disagree": 0, "too_close_to_tell": 1}, "on_each_pair's_order": {"agree": 2, "disagree": 0, "too_close_to_tell": 1}, "mean_difference": -0.03, "mean_absolute_difference_as_percent_of_the_mean_size": 71.7, "mean_absolute_difference_in_changes_between_members_as_percent_of_their_mean_size": 60.5}, "r²SCAN-D4 against ωB97M-V": {"on_each_member's_sign": {"agree": 2, "disagree": 0, "too_close_to_tell": 1}, "on_each_pair's_order": {"agree": 2, "disagree": 0, "too_close_to_tell": 1}, "mean_difference": -0.263, "mean_absolute_difference_as_percent_of_the_mean_size": 171.7, "mean_absolute_difference_in_changes_between_members_as_percent_of_their_mean_size": 100.0}, "LC-ωPBE-D3(BJ) against ωB97M-V": {"on_each_member's_sign": {"agree": 1, "disagree": 0, "too_close_to_tell": 2}, "on_each_pair's_order": {"agree": 2, "disagree": 0, "too_close_to_tell": 1}, "mean_difference": 0.117, "mean_absolute_difference_as_percent_of_the_mean_size": 76.1, "mean_absolute_difference_in_changes_between_members_as_percent_of_their_mean_size": 57.9}}}]}